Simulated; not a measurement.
{"series": "The Σ65 (970)[001] symmetric tilt boundary in bcc crystals", "what_changes": "the crystal", "about": "These values are gathered from the members' own records, and the series may have further members that aren't given here. A pair of members is compared in the methods that have both. The methods disagree on it if two put it in opposite orders, each by more than any stated margin, and it's otherwise too close to tell if one is within that margin. Signs are counted likewise. A percentage is null where the mean size is within the margin. Agreement between methods doesn't show that they're right.", "quantities": [{"quantity": "the boundary's energy, in J/m²", "methods_and_checks": ["DFT at 0 K in the DFT code, on the lowest form that a search with potentials found, but for any that was set aside. r²SCAN relaxed it, and PBEsol and RPBE are single points, scaled to their own bulk volumes. The parted faces keep the boundary's repeat, with no larger reconstruction, and may keep part of the boundary. This sort missed its lab check, of clean boundaries in metals. The median of three of our higher-energy boundaries stood for a polycrystal. The energies were measured hot, and ours are at 0 K. Works of separation are unchecked."], "members": [{"member": "Mo", "r²SCAN": 1.53, "PBEsol": 1.49, "RPBE": 1.378}, {"member": "Ta", "note": "The grains are distorted even in their middles (an atom's neighbours lie up to 0.13 Å from their places), so the two boundaries interact. ", "r²SCAN": 0.947, "PBEsol": 0.951, "RPBE": 0.89}, {"member": "W", "r²SCAN": 2.039, "PBEsol": 1.942, "RPBE": 1.825}], "agreement": {"margin": 0.02, "all methods": {"on_each_member's_sign": {"agree": 3, "disagree": 0}, "on_each_pair's_order": {"agree": 3, "disagree": 0}}, "PBEsol against r²SCAN": {"on_each_member's_sign": {"agree": 3, "disagree": 0}, "on_each_pair's_order": {"agree": 3, "disagree": 0}, "mean_difference": -0.0443, "mean_absolute_difference_as_percent_of_the_mean_size": 3.1, "mean_absolute_difference_in_changes_between_members_as_percent_of_their_mean_size": 9.2}, "RPBE against r²SCAN": {"on_each_member's_sign": {"agree": 3, "disagree": 0}, "on_each_pair's_order": {"agree": 3, "disagree": 0}, "mean_difference": -0.141, "mean_absolute_difference_as_percent_of_the_mean_size": 9.4, "mean_absolute_difference_in_changes_between_members_as_percent_of_their_mean_size": 14.4}}}, {"quantity": "the work of separation, in J/m²", "methods_and_checks": ["DFT at 0 K in the DFT code, on the lowest form that a search with potentials found, but for any that was set aside. r²SCAN relaxed it, and PBEsol and RPBE are single points, scaled to their own bulk volumes. The parted faces keep the boundary's repeat, with no larger reconstruction, and may keep part of the boundary. This sort missed its lab check, of clean boundaries in metals. The median of three of our higher-energy boundaries stood for a polycrystal. The energies were measured hot, and ours are at 0 K. Works of separation are unchecked."], "members": [{"member": "Mo", "r²SCAN": 4.84, "PBEsol": 5.09, "RPBE": 4.18}, {"member": "Ta", "note": "The grains are distorted even in their middles (an atom's neighbours lie up to 0.13 Å from their places), so the two boundaries interact. ", "r²SCAN": 4.37, "PBEsol": 4.46, "RPBE": 3.74}, {"member": "W", "r²SCAN": 5.52, "PBEsol": 5.66, "RPBE": 4.79}], "agreement": {"margin": 0.04, "all methods": {"on_each_member's_sign": {"agree": 3, "disagree": 0}, "on_each_pair's_order": {"agree": 3, "disagree": 0}}, "PBEsol against r²SCAN": {"on_each_member's_sign": {"agree": 3, "disagree": 0}, "on_each_pair's_order": {"agree": 3, "disagree": 0}, "mean_difference": 0.16, "mean_absolute_difference_as_percent_of_the_mean_size": 3.3, "mean_absolute_difference_in_changes_between_members_as_percent_of_their_mean_size": 13.9}, "RPBE against r²SCAN": {"on_each_member's_sign": {"agree": 3, "disagree": 0}, "on_each_pair's_order": {"agree": 3, "disagree": 0}, "mean_difference": -0.673, "mean_absolute_difference_as_percent_of_the_mean_size": 13.7, "mean_absolute_difference_in_changes_between_members_as_percent_of_their_mean_size": 8.7}}}, {"quantity": "the excess volume, in Å³/Å²", "methods_and_checks": ["DFT at 0 K in the DFT code, on the lowest form that a search with potentials found, but for any that was set aside. r²SCAN relaxed it, and PBEsol and RPBE are single points, scaled to their own bulk volumes. The parted faces keep the boundary's repeat, with no larger reconstruction, and may keep part of the boundary. This sort missed its lab check, of clean boundaries in metals. The median of three of our higher-energy boundaries stood for a polycrystal. The energies were measured hot, and ours are at 0 K. Works of separation are unchecked."], "members": [{"member": "Mo", "r²SCAN": 0.15}, {"member": "Ta", "note": "The grains are distorted even in their middles (an atom's neighbours lie up to 0.13 Å from their places), so the two boundaries interact. ", "r²SCAN": 0.13}, {"member": "W", "r²SCAN": 0.17}]}]}